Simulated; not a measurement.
{"formula": "MnAl2O4", "space_group": "Fd-3m", "property": "relaxed structure and ground state", "method": {"name": "r²SCAN+D4", "program": "dft", "in_general": "The crystal is relaxed with density functional theory in a plane-wave PAW code, using r²SCAN+D4, with spin. That is r²SCAN, a meta-GGA functional, with the D4 correction for dispersion forces. DFT starts from a learned potential's guess (PET-MAD or PET-OMat) where that lies near the starting structure, and from the starting structure too where the guess goes far. A few collinear magnetic orders are tried wherever a moment survives, and the relaxation keeps the starting symmetry unless such an order lowers it. All this is at 0 K, for perfectly ordered crystals, without zero-point energy, spin–orbit coupling or a Hubbard U. D4 adds an attraction between pairs of atoms, whose strength goes by their elements, their numbers of neighbours and their estimated charges, and a term for triples. For many elements the pairs' strength can change abruptly with the number of neighbours, which put steps of up to 40 meV per atom in the energies of their measured crystals as we scaled the cells. Such steps turned up with Be, Na, Mg, K, Ca, Cr, Mn, Fe, Co, Ni, Rb, Sr, Tc, Ru, Pd, In, Sn, Cs, Ba, Eu, Re, Os, Tl and Pb, though seldom with some of them. Smaller ones, of up to about 7 meV per atom, also turned up with some of the other elements, most often Mo and W."}, "notes": ["The dispersion term of r²SCAN+D4 can change abruptly with an atom's number of neighbours. As we scaled measured crystals' cells, this put steps of up to 36 meV per atom in the energies of some with Mn. We didn't check this crystal or its elements' references for such a step. One could make its cell and energy wrong."], "values": {"volume_Å3_per_atom": 9.75, "density_g_per_cm3": 4.2, "formation_energy_eV_per_atom": -2.986, "band_gap_eV": 3.23, "least_direct_gap_eV": 3.23, "magnetic_order": "antiferromagnetic", "net_spin_moment_μB_per_formula_unit": 0.0, "largest_atomic_spin_moment_μB": 3.94}, "structure": {"origin_choice": 2, "cell": {"a": 8.174}, "sites": [["Mn", "8a", 0.125, 0.125, 0.125], ["Al", "16d", 0.5, 0.5, 0.5], ["O", "32e", 0.2662, 0.2662, 0.2662]], "relaxed_in": "r²SCAN+D4", "starting_structure": "a calculated one from the Materials Project", "before_relaxation": {"space_group": "Fd-3m", "origin_choice": 2, "cell": {"a": 8.187}, "sites": [["Mn", "8a", 0.125, 0.125, 0.125], ["Al", "16d", 0.5, 0.5, 0.5], ["O", "32e", 0.2664, 0.2664, 0.2664]]}}, "notes_on_the_results": {"notes": ["Relaxed MnAl₂O₄: space group Fd-3m, 14 atoms in the primitive cell, 9.75 Å³ per atom, 4.20 g/cm³", "Neighbours: Mn has 4 O at 2.00 Å [MnO₄ tetrahedron]. Al has 6 O at 1.92 Å [AlO₆ octahedron, angles 82 to 98°]. O has 3 Al at 1.92 Å and 1 Mn at 2.00 Å. The shortest Al–Al distance is 2.89 Å, Mn–Al 3.39 Å and Mn–Mn 3.54 Å.", "Formation energy: −2.986 eV per atom, from antiferromagnetic δ-Mn (space group Im-3m, not its usual form), fcc Al (space group Fm-3m) and O₂ molecules.", "Magnetism: antiferromagnetic, with no net moment. Spins are opposed in all of the Mn–Mn pairs at 3.54 Å. The spins form alternating (100) layers, 2.0 Å apart. The moments within atomic spheres, whose radii are about 0.4 of each atom's shortest bond and so grow with it, are Mn ±3.94, O ±0.05 μB.", "This is the lowest state found from five collinear starts. On the structure relaxed from parallel spins, rougher runs with fewer k-points give the states these energies in meV per Mn, by the share of Mn–Mn pairs that are opposed: this order (all at 3.54 Å), −41; 3/4 at 3.54 Å, −34; half at 3.54 Å, −24; 1/4 at 3.54 Å, −13.5; parallel, 0. With the full k-points, and relaxed only where that promised a gain, this state lies 42 meV per Mn below parallel spins. This order promised next to none, so its structure is the one to which the parallel start relaxed.", "Band gap (r²SCAN+D4): 3.23 eV, direct, at Γ."]}, "run_times": {"this_calculation": ["r²SCAN+D4 single point, 8 runs (spin-polarised): from 4 s (14 atoms, 4×4×4 k-mesh) to 9 s (14 atoms, 7×7×7 k-mesh) on 4 vCPUs (AMD EPYC), summing to 55 s.", "r²SCAN+D4 relaxation (14 atoms, 4×4×4 k-mesh, spin-polarised, 5 steps): 8 s on 4 vCPUs (AMD EPYC).", "r²SCAN+D4 single point with band energies, 2 runs (14 atoms, 7×7×7 k-mesh, spin-polarised): 13 s (bands at 9 k-points) and 14 s (bands at 32 k-points) on 4 vCPUs.", "Together these used 6.0 vCPU-minutes."]}}